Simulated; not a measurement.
{"formula": "La2Cu5Ge3", "space_group": "Ibam", "property": "orbital make-up of the electronic states", "method": {"name": "r²SCAN, with Löwdin's projections of the states", "program": "our DFT code", "known_error": "In our tests on 61 crystals, our DFT code and VASP agreed within 0.05 eV on a centre and 1 point on a share nine times in ten, but another choice of orbitals often changes a share by 10 to 60% of itself, and typically moves a centre by 0.1 eV, or by 0.3 for an early metal's d and 0.7 for a metal's p."}, "notes": ["Our DFT code projects the states on free atoms' orbitals, made orthogonal by Löwdin's method, and our own script averages over energy, so counts and shares are approximate.", "A shell's centre is the mean energy of the middle 80% of its filled states, over all its element's atoms, and its marks are the means around their 10% and 90% points. Its count includes its share of the bonds, so a formally empty shell has one too.", "Energies are from the Fermi level, and states are counted down to −12 eV, or −17 for La 5d, Ge 4s and Ge 4p. A shell may have gaps between its marks, so its centre is a mean and needn't be a level. Weight in a distant band can pull a mark far out, and the centre too.", "Densities of states are of both spins, and are converged to about 5%, except beside narrow peaks and in dips. Those at the Fermi level are averaged over about 0.1 eV, so beside a steep edge they take in its tail.", "The rest of the states lies in shells that aren't named, such as most elements' outer s, or in no orbital, as between the atoms. Most metals' empty p shells aren't projected on, so their neighbours' counts and shares take in part of that weight.", "The d shell of La is wide enough to take in part of the neighbours' states, so its weight in the filled states and at the Fermi level can be too high.", "The f shell of La is empty in the free atom, so its count is mixed in from other states, and its weight in the filled states and at the Fermi level depends much on the projection."], "values": {"filled_shells": {"La 5d": {"electrons_per_atom": 2.3, "centre_eV": -2.47, "lower_mark_eV": -7.4, "upper_mark_eV": -0.3}, "La 4f": {"electrons_per_atom": 0.2, "centre_eV": -1.89, "lower_mark_eV": -4.9, "upper_mark_eV": -0.2}, "Cu 3d": {"electrons_per_atom": 9.7, "centre_eV": -3.12, "lower_mark_eV": -4.0, "upper_mark_eV": -2.1}, "Ge 4s": {"electrons_per_atom": 1.5, "centre_eV": -8.64, "lower_mark_eV": -10.1, "upper_mark_eV": -3.2}, "Ge 4p": {"electrons_per_atom": 3.3, "centre_eV": -2.82, "lower_mark_eV": -5.6, "upper_mark_eV": -0.5}}, "states_at_the_fermi_level_per_eV_per_atom": 0.48, "mean_states_per_eV_per_atom_in_ranges_from_the_fermi_level": {"−1.5 to 0 eV": 0.59, "−0.3 to 0 eV": 0.5, "0 to 0.3 eV": 0.37, "0 to 1.5 eV": 0.3}, "shares_at_the_fermi_level_percent": {"La 5d": 34, "Ge 4p": 29, "Cu 3d": 16, "La 4f": 4, "Ge 4s": 2, "the rest": 14}, "states_at_the_fermi_level_per_eV_per_atom_of_its_element": {"La 5d": 0.84, "La 4f": 0.093, "Cu 3d": 0.15, "Ge 4s": 0.035, "Ge 4p": 0.47}}, "structure": {"cell": {"a": 9.883, "b": 11.932, "c": 6.049}, "sites": [["La", "8j", 0.2502, 0.3755, 0], ["Cu", "4a", 0, 0, 0.25], ["Cu", "8g", 0, 0.245, 0.25], ["Cu", "8j", 0.1235, 0.6235, 0], ["Ge", "4b", 0.5, 0, 0.25], ["Ge", "8j", 0.1319, 0.1272, 0]], "relaxed_in": "r²SCAN", "starting_structure": "a calculated one from the Alexandria database"}, "ground_state": {"method": "r²SCAN", "program": "our DFT code", "energy_above_hull_meV_per_atom": 51, "magnetic_order": "none"}, "notes_on_the_results": {"notes": ["Within 1.5 eV of the Fermi level the density of states, per eV and atom and averaged over about 0.1 eV, is highest (0.73) at −0.80 eV. Within 1.5 eV of the Fermi level it is lowest (0.24) at +0.70 eV."]}, "run_times": {"this_property": ["Our DFT code, r²SCAN single point with density of states (20 atoms, 7×7×7 k-mesh, 13×13×13 k-mesh for the density of states): 3.1 min on 16 vCPUs (Intel Xeon)."]}}